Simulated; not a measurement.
{"formula": "SrTi(PO4)2", "space_group": "C2/m", "property": "surface energy and band edges", "of": {"face": "(1 0 1)", "termination": "2 O, with 2 O at 0.24 Å and P at 0.67 Å beneath it as cut"}, "method": {"name": "r²SCAN on a slab, with HSE06 for the band edges that are marked so", "program": "dft", "known_error": "In our tests on ten faces, ionisation energies were on average 0.4 eV off in HSE06 and 0.8 in r²SCAN, and up to 1.1 and 1.7 too low (MgO), and seven faces' affinities 0.3 and 0.4 eV off on average, and up to 0.9 and 1.2; the surface energy is untested."}, "notes": ["The band edges are the crystal's own, and leave out the face's states in the gap.", "The cut breaks 13.6 Sr–O (2.63 to 3.10 Å) and 3.4 Ti–O (1.88 Å) bonds per nm², for the two new faces together.", "The slab is bare and stoichiometric. A learned potential (PET-OMat) chose its cut and starting positions, from which r²SCAN relaxed it, with its middle held. A reconstruction may have been missed.", "The remaining notes are on the crystal's structure and ground state.", "In a wide-gap oxide of Ti, V, Nb, Ta, Mo or W, the gap in r²SCAN is typically 0 to 15% below the measured edge of absorption, by our tests."], "caution": "Some of these results are doubtful; see the notes after them.", "structure": {"cell": {"a": 8.115, "b": 5.209, "c": 7.36, "beta": 93.5}, "sites": [["Sr", "2a", 0, 0, 0], ["Ti", "2c", 0, 0, 0.5], ["P", "4i", 0.3653, 0, 0.7183], ["O", "4i", 0.228, 0, 0.5654], ["O", "4i", 0.3053, 0, 0.908], ["O", "8j", 0.0269, 0.2581, 0.308]], "relaxed_in": "r²SCAN", "starting_structure": "a calculated one from the Materials Project", "slab": {"atoms": 72, "thickness_A": 15.9, "surface_cell": {"a": 5.21, "b": 11.28, "gamma": 90.0}}}, "values": {"surface_energy_J_per_m2": 0.66, "ionisation_energy_eV": 7.91, "electron_affinity_eV": 4.87, "ionisation_energy_hse06_eV": 8.77, "electron_affinity_hse06_eV": 4.41, "gap_at_face_eV": 2.44, "filled_surface_states_above_valence_top_eV": 0.49, "empty_surface_states_below_conduction_bottom_eV": 0.1, "tensile_surface_stress_averaged_over_directions_N_per_m": 2.2, "outer_atoms_move_out_from_slab_middle_A": {"O": -0.21}}, "ground_state": {"method": "r²SCAN", "program": "dft", "energy_above_hull_meV_per_atom": 0, "magnetic_order": "none"}, "notes_on_the_results": {"notes": ["Relaxing moves O atoms by up to 1.1 Å, so the values are of a face that has rearranged, and may no longer end as it was cut."]}, "run_times": {"this_property": ["The learned potential PET-OMat, first guess at the structure, which DFT may not use (12 atoms): 10 s on 4 vCPUs (AMD EPYC).", "The learned potential PET-OMat, screening and relaxations of candidate slabs, 3 runs (at most 128 atoms): from 2.6 min (1 face) to 14 min (13 faces) on 16 vCPUs (AMD EPYC), summing to 21 min.", "r²SCAN relaxation in a fixed cell, 6 runs (cell with vacuum): from 18 s (36 atoms, 12 k-points, 9 steps) to 85 s (72 atoms, 8 k-points, 10 steps) on 16 vCPUs, summing to 3.8 min.", "r²SCAN single point, 6 runs (cell with vacuum): from 13 s (60 atoms, 12 k-points) to 35 s (48 atoms, 8 k-points) on 16 vCPUs, summing to 1.9 min.", "r²SCAN single point, 6 runs: from 6 s (12 atoms, 80 k-points) to 28 s (36 atoms, 12 k-points, cell with vacuum) on 4 vCPUs (AMD EPYC), summing to 86 s.", "r²SCAN single point with band energies, 3 runs (cell with vacuum): from 26 s (60 atoms, 12 k-points, bands at 22 k-points) to 52 s (72 atoms, 12 k-points, bands at 22 k-points) on 16 vCPUs, summing to 2.2 min.", "r²SCAN single point with band energies, 2 runs (12 atoms, bands at 1 k-point): 4 s (48 k-points) and 5 s (36 k-points) on 4 vCPUs (AMD EPYC).", "HSE06 single point with band energies (12 atoms, 36 k-points, bands at 3 k-points): 10 s on 16 vCPUs (Intel Xeon).", "HSE06 single point, 3 runs (6 k-points, cell with vacuum): from 28 s to 94 s (both of those: 48 atoms) on 16 vCPUs, summing to 3.3 min.", "Together these used 8.8 vCPU-hours.", "These runs were for 3 cuts of its faces together."]}}